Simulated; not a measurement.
{"formula": "Mg5Ni9P7", "space_group": "P-6", "property": "relaxed structure and formation energy", "method": {"name": "r²SCAN", "program": "dft", "known_error": "On compounds other than oxides and halides in our tests, it missed measured formation enthalpies by 0.06 eV per atom and volumes by 1.6% on average. Its competing phases and elements may have used any of our builds. Put on one zero, their energies agreed within 0.13 meV per atom in nine of ten, but about one magnetic run in fifty ended in another state."}, "notes": ["A learned potential took the relaxation's first steps, and DFT finished it. No distortion of lower symmetry was looked for, except any that an order of spins or orbitals brings, so the crystal may be unstable against one.", "The hull is built from a list of measured and predicted phases of these elements, in the same method. Most of those were relaxed by a learned potential and then loosely by DFT, which in a few left the potential's cell as it was.", "In our tests the cohesive energies of 22 transition metals missed by 0.4 eV per atom on average, and a compound carries its elements' errors in proportion.", "The states at the Fermi level are averaged over about 0.1 eV.", "A label such as Mg1 counts that element's sites, in the structure's order.", "The formation energy is relative to hcp Mg, ferromagnetic fcc Ni and black P (measured enthalpies usually start from red P or else from white P, which lies higher).", "Our list of phases has no other structure of this formula, so none was compared.", "The relaxed crystal is itself among the listed phases, one from the Materials Project."], "structure": {"cell": {"a": 9.229, "c": 3.637}, "sites": [["Mg", "1a", 0, 0, 0], ["Mg", "1d", "1/3", "2/3", 0.5], ["Mg", "3j", 0.4394, 0.2126, 0], ["Ni", "3j", 0.1152, 0.727, 0], ["Ni", "3k", 0.027, 0.261, 0.5], ["Ni", "3k", 0.5022, 0.461, 0.5], ["P", "1f", "2/3", "1/3", 0.5], ["P", "3j", 0.0903, 0.4711, 0], ["P", "3k", 0.2403, 0.2204, 0.5]], "relaxed_in": "r²SCAN", "before_relaxation": {"source": "a calculated one from the Materials Project", "space_group": "P-6", "cell": {"a": 9.224, "c": 3.638}, "sites": [["Mg", "1a", 0, 0, 0], ["Mg", "1d", "1/3", "2/3", 0.5], ["Mg", "3j", 0.4402, 0.2136, 0], ["Ni", "3j", 0.1154, 0.7268, 0], ["Ni", "3k", 0.0274, 0.2615, 0.5], ["Ni", "3k", 0.5024, 0.4615, 0.5], ["P", "1f", "2/3", "1/3", 0.5], ["P", "3j", 0.09, 0.4706, 0], ["P", "3k", 0.2406, 0.2205, 0.5]]}}, "values": {"formation_energy_eV_per_atom": -0.637, "energy_above_hull_meV_per_atom": 3, "cohesive_energy_eV_per_atom": 4.17, "band_gap_eV": 0.0, "states_at_fermi_level_per_eV_per_atom": 0.48, "unenhanced_sommerfeld_coefficient_mJ_per_K2_per_mol_of_atoms": 1.14, "density_g_per_cm3": 5.36, "volume_Å3_per_atom": 12.78, "magnetic_order": "none", "dimensions_of_bonding": 3, "is_polar": false, "nearest_neighbours_Å": {"Ni–P": 2.17, "Mg–P": 2.57}, "neighbours": {"Mg1": "6 P at 2.80 Å [MgP₆ trigonal prism]", "Mg2": "6 P at 2.75 Å [MgP₆ trigonal prism]", "Mg3": "5 P (3 at 2.57 and 2 at 2.61 Å) and 7 Ni at 2.73 to 2.85 Å", "Ni1": "4 P (1 at 2.17, 1 at 2.26 and 2 at 2.31 Å), 4 Ni (2 at 2.61 and 2 at 2.68 Å) and 1 Mg at 2.73 Å [NiP₄ tetrahedron, angles 104 to 112°]", "Ni2": "4 P (1 at 2.18, 1 at 2.25 and 2 at 2.50 Å), 3 Ni (1 at 2.56 and 2 at 2.68 Å) and 2 Mg at 2.76 Å [NiP₄ tetrahedron, uneven bonds, angles 93 to 120°]", "Ni3": "4 P (2 at 2.27, 1 at 2.33 and 1 at 2.34 Å), 3 Ni (1 at 2.56 and 2 at 2.61 Å) and 4 Mg (2 at 2.75 and 2 at 2.85 Å) [NiP₄ tetrahedron, angles 98 to 116°]", "P1": "3 Ni at 2.34 Å and 6 Mg at 2.57 Å [PNi₃Mg₆ tricapped trigonal prism]", "P2": "6 Ni at 2.17 to 2.50 Å and 3 Mg (1 at 2.57 and 2 at 2.75 Å)", "P3": "5 Ni at 2.18 to 2.33 Å and 4 Mg (2 at 2.61 and 2 at 2.80 Å)"}, "shortest_distances_of_other_pairs_Å": {"Mg–Mg": 3.15}, "lowest_mixture_of_other_formulas": [{"formula": "Mg2Ni7P4", "space_group": "Pmn2_1", "share_of_atoms": 0.464, "formation_energy_eV_per_atom": -0.593, "structure_is_by_analogy": true}, {"formula": "MgNi3P2", "space_group": "C2/m", "share_of_atoms": 0.357, "formation_energy_eV_per_atom": -0.61, "structure_is_from": "Alexandria"}, {"formula": "Mg3P2", "space_group": "Ia-3", "share_of_atoms": 0.179, "formation_energy_eV_per_atom": -0.824, "structure_is_from": "the Materials Project"}], "energy_above_that_mixture_meV_per_atom": 3}, "notes_on_the_results": {"notes": ["Through its 6 P, Mg1 shares faces with 2 Mg, edges with 3 Mg and 9 Ni, and corners with 6 Mg (Mg–P–Mg 138°) and 12 Ni. Through its 6 P, Mg2 shares faces with 2 Mg, edges with 12 Ni, and corners with 6 Mg (Mg–P–Mg 139°) and 12 Ni. Through its 5 P, Mg3 shares edges with 5 Mg and 7 Ni, and corners with 8 Mg (Mg–P–Mg 138 to 139°) and 8 Ni. Through its 4 P, Ni1 shares edges with 4 Mg and 4 Ni, and corners with 6 Mg and 10 Ni (Ni–P–Ni 104 to 133°). Through its 4 P, Ni2 shares edges with 5 Mg and 3 Ni, and corners with 4 Mg and 12 Ni (Ni–P–Ni 93 to 137°). Through its 4 P, Ni3 shares edges with 5 Mg and 3 Ni, and corners with 6 Mg and 10 Ni (Ni–P–Ni 107 to 137°).", "No lower state came from starting with parallel or opposed spins."]}, "run_times": {"relaxation_and_ground_state": ["The learned potential PET-OMat, first guess at the structure, which DFT may not use (21 atoms): 10 s on 4 vCPUs (AMD EPYC).", "r²SCAN single point, 9 runs (21 atoms): from 25 s to 3.3 min (both of those: 160 k-points, spin-polarised, light settings) on 4 vCPUs, summing to 10 min.", "r²SCAN single point, 3 runs (spin-polarised, light settings): from 18 s (21 atoms, 160 k-points) to 31 s (42 atoms, 80 k-points) on 16 vCPUs (AMD EPYC), summing to 68 s.", "r²SCAN relaxation (21 atoms, 160 k-points, 6 steps): 38 s on 4 vCPUs (Intel Xeon 6975P-C).", "r²SCAN single point with band energies (21 atoms, 275 k-points, bands at 118 k-points): 93 s on 4 vCPUs (Intel Xeon 6975P-C).", "Together these used 69 vCPU-minutes."]}}